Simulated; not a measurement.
{"formula": "RbBaPaO4", "space_group": "I4mm", "property": "Bader charges", "method": {"name": "r²SCAN, with Bader's analysis of the density", "program": "our DFT code", "known_error": "In our tests on over 100 crystals, our DFT code's and VASP's mean charges of an element differed by 0.01 e in the median, and by about 0.3 e at most, in perchlorates, where our DFT code's match a calculation with all the electrons."}, "notes": ["A Bader charge is not an oxidation state: in a salt it's usually smaller, and in an alloy it also counts how the atoms share the space.", "Our own script averages the atoms' charges, and gives any maximum of the density on a bond between two like atoms of a non-metal or metalloid to those atoms.", "The values leave out spin–orbit coupling.", "The remaining notes are on the crystal's structure and ground state.", "Few compounds of Pa have been made, so a missing competing phase is likelier than usual.", "Where empty 5f levels set the gap, that in r²SCAN can be far narrower than a hybrid functional's, and we haven't tested it against measurement.", "With spin–orbit coupling a gap in r²SCAN is usually too narrow, so it needn't be nearer the real one than the gap without."], "values": {"mean_charges_e": {"Rb": 0.83, "Ba": 1.59, "Pa": 2.89, "O": -1.33}, "mean_basin_volumes_Å3": {"Rb": 25.0, "Ba": 26.8, "Pa": 15.5, "O": 16.7}}, "structure": {"cell": {"a": 4.439, "c": 13.6}, "sites": [["Rb", "2a", 0, 0, 0], ["Ba", "2a", 0, 0, 0.3008], ["Pa", "2a", 0, 0, 0.6467], ["O", "2a", 0, 0, 0.493], ["O", "2a", 0, 0, 0.8007], ["O", "4b", 0, 0.5, 0.1606]], "relaxed_in": "r²SCAN", "starting_structure": "a calculated one from the Alexandria database"}, "ground_state": {"method": "r²SCAN", "program": "our DFT code", "energy_above_hull_meV_per_atom": 6, "magnetic_order": "none"}, "run_times": {"this_property": ["Our DFT code, r²SCAN single point with Bader charges (7 atoms, 288 k-points): 40 s on 4 vCPUs (Intel Xeon)."]}}